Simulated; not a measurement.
{"formula": "Ca2MnNbO6", "space_group": "P2_1/c", "property": "relaxed structure and formation energy", "method": {"name": "r²SCAN+U (U = 1.7 eV on Mn)", "program": "dft", "known_error": "On oxides and halides with a U in our tests, it missed measured formation enthalpies by 0.03 eV per atom and volumes by 1% on average. Its competing phases and elements may have used any of our builds. Put on one zero, their energies agreed within 0.13 meV per atom in nine of ten, but about one magnetic run in fifty ended in another state."}, "notes": ["A learned potential took the relaxation's first steps, and DFT finished it. No distortion of lower symmetry was looked for, except any that an order of spins or orbitals brings, so the crystal may be unstable against one.", "The hull is built from a list of measured and predicted phases of these elements, in the same method. Most of those were relaxed by a learned potential and then loosely by DFT, which in a few left the potential's cell as it was.", "The energies of the metals with a U, and of O₂, F₂ and Cl₂, each have a shift that is fitted to measured formation enthalpies.", "A label such as O1 counts that element's sites, in the structure's order.", "The formation energy is relative to fcc Ca, Mn's fitted energy, bcc Nb and O₂'s fitted energy.", "Our list of phases has no other structure of this formula, so none was compared.", "Its gap is called direct or indirect in the zone of the magnetic cell, which is twice as large as the crystal's primitive cell and folds its bands.", "In our tests on oxides, the gap in r²SCAN with a U missed measured ones by 0.5 eV on average, and was about as often too wide as too narrow.", "r²SCAN+U can choose the wrong magnetic order, or give one to a crystal that really has none."], "caution": "Some of these results are doubtful; see the notes after them.", "structure": {"cell": {"a": 5.481, "b": 5.642, "c": 9.29, "beta": 125.74}, "sites": [["Ca", "4e", 0.2592, 0.0517, 0.7498], ["Mn", "2a", 0, 0, 0], ["Nb", "2d", 0.5, 0, 0.5], ["O", "4e", 0.1553, 0.0274, 0.2427], ["O", "4e", 0.254, 0.6952, 0.0457], ["O", "4e", 0.3516, 0.2104, 0.0462]], "relaxed_in": "r²SCAN+U (U = 1.7 eV on Mn)", "before_relaxation": {"source": "a calculated one from the Alexandria database", "space_group": "P2_1/c", "cell": {"a": 5.546, "b": 5.717, "c": 9.41, "beta": 125.65}, "sites": [["Ca", "4e", 0.2598, 0.0526, 0.7496], ["Mn", "2a", 0, 0, 0], ["Nb", "2d", 0.5, 0, 0.5], ["O", "4e", 0.1511, 0.0303, 0.243], ["O", "4e", 0.2546, 0.6951, 0.0477], ["O", "4e", 0.3548, 0.2098, 0.0486]]}}, "values": {"formation_energy_eV_per_atom": -3.013, "energy_above_hull_meV_per_atom": 7, "band_gap_eV": 0.38, "gap_is_direct": false, "least_direct_gap_eV": 0.94, "density_g_per_cm3": 4.61, "volume_Å3_per_atom": 11.66, "magnetic_order": "antiferromagnetic", "kind_of_order_is_decided_in_this_method": true, "net_moment_μB_per_formula_unit": 0.0, "dimensions_of_bonding": 3, "is_polar": false, "nearest_neighbours_Å": {"Mn–O": 1.89, "Nb–O": 1.97, "Ca–O": 2.34}, "neighbours": {"Ca": "8 O at 2.34 to 2.66 Å [1 more O at 3.20 Å]", "Mn": "6 O (2 at 1.89, 2 at 2.08 and 2 at 2.09 Å) [MnO₆ octahedron, uneven bonds]", "Nb": "6 O (2 at 1.97, 2 at 1.98 and 2 at 2.01 Å) [NbO₆ octahedron]", "O1": "1 Mn at 1.89 Å, 1 Nb at 2.01 Å (Mn–O–Nb 150°) and 2 Ca at 2.36 and 2.43 Å", "O2": "1 Nb at 1.97 Å, 1 Mn at 2.09 Å and 3 Ca (1 at 2.34, 1 at 2.62 and 1 at 2.66 Å)", "O3": "1 Nb at 1.98 Å, 1 Mn at 2.08 Å (Nb–O–Mn 151°) and 3 Ca (1 at 2.37, 1 at 2.60 and 1 at 2.65 Å)"}, "shortest_distances_of_other_pairs_Å": {"Ca–Mn": 3.15, "Ca–Nb": 3.16, "Mn–Nb": 3.77, "Ca–Ca": 3.81}, "lowest_mixture_of_other_formulas": [{"formula": "Ca4Nb2O9", "space_group": "P2_1/c", "share_of_atoms": 0.375, "formation_energy_eV_per_atom": -3.332, "structure_is_from": "the Materials Project"}, {"formula": "CaMn2O4", "space_group": "Pbcm", "share_of_atoms": 0.35, "formation_energy_eV_per_atom": -2.469}, {"formula": "Ca2Nb2O7", "space_group": "P2_1", "share_of_atoms": 0.275, "formation_energy_eV_per_atom": -3.294, "structure_is_from": "the Materials Project"}], "energy_above_that_mixture_meV_per_atom": 7}, "notes_on_the_results": {"notes": ["Through its 8 O, Ca shares faces with 1 Mn and 1 Nb, edges with 4 Ca, 2 Mn and 2 Nb, and corners with 6 Ca, 1 Mn and 1 Nb. Through its 6 O, Mn shares faces with 2 Ca, edges with 4 Ca, and corners with 2 Ca and 6 Nb. Through its 6 O, Nb shares faces with 2 Ca, edges with 4 Ca, and corners with 2 Ca and 6 Mn.", "Occupations of the d shells' natural orbitals, out of 1 for each spin, with U = 1.7 eV on Mn: Mn, majority 1.00, 0.99 × 2, 0.98, 0.43 and minority 0.24, 0.16, 0.09, 0.08, 0.06.", "The electrons with a U may settle in several states, and this is the lowest that a search found in this cell."]}, "run_times": {"relaxation_and_ground_state": ["The learned potential PET-OMat, first guess at the structure, which DFT may not use (20 atoms): 10 s on 4 vCPUs (AMD EPYC).", "r²SCAN+U single point, 2 runs (20 atoms, 36 k-points, spin-polarised): 15 to 20 s each on 4 vCPUs (AMD EPYC).", "r²SCAN+U single point, 16 runs (spin-polarised): from 9 s (20 atoms, 60 k-points, light settings) to 66 s (40 atoms, 96 k-points) on 16 vCPUs (AMD EPYC), summing to 6.2 min.", "r²SCAN+U search for the lowest filling of the orbitals (20 atoms, 12 k-points, spin-polarised, light settings): 28 s on 4 vCPUs (AMD EPYC).", "r²SCAN+U search for the lowest filling of the orbitals (40 atoms, 8 k-points, spin-polarised, light settings): 14 s on 16 vCPUs (Intel Xeon).", "r²SCAN+U relaxation (20 atoms, 90 k-points, spin-polarised, 6 steps): 27 s on 16 vCPUs (AMD EPYC).", "r²SCAN+U single point with band energies, 3 runs (40 atoms, 96 k-points, spin-polarised): from 61 s (bands at 30 k-points) to 2.2 min (bands at 174 k-points) on 16 vCPUs (AMD EPYC), summing to 4.4 min.", "Together these used 3.1 vCPU-hours."]}}